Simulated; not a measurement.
{"formula": "La6Ge2PN", "space_group": "P2_1/c", "property": "electric field gradients and quadrupole couplings", "method": {"name": "r²SCAN+rVV10", "program": "dft", "known_error": "In our tests on 74 crystals, none a known magnet or with a U, 83 quadrupole couplings lay typically 10% from the measured ones, but small ones can be far off, and in four salts with nearly degenerate d orbitals Fe's Mössbauer splittings were mostly 1.6 to 3 times too large."}, "notes": ["The gradients are for atoms at rest. Vzz is the tensor's principal value of largest size. A coupling is the size of eQVzz/h, for the isotope's tabulated quadrupole moment Q (Stone, IAEA, INDC(NDS)-0833, 2021). A site's number counts its element's sites in the structure's order.", "The gradients are those of the magnetic state, whose order, uneven filling of the orbitals or slight distortion can give a site a gradient or an asymmetry that the structure's symmetry forbids. Where it makes a site's atoms differ, the largest is given. An NQR line leaves out the hyperfine field of that order, which would split it.", "The remaining notes are on the crystal's structure and ground state.", "r²SCAN+rVV10 can give a metal moments that are too large, or that the real one lacks, and can choose the wrong order."], "caution": "Some of these results are doubtful; see the notes after them.", "values": {"sites": {"La1": {"Vzz_1e21_V_per_m2": -15.9, "asymmetry": 0.02, "isotope": "139La", "quadrupole_coupling_size_MHz": 79.2, "highest_NQR_line_MHz": 17.0}, "La2": {"Vzz_1e21_V_per_m2": -14.3, "asymmetry": 0.2, "isotope": "139La", "quadrupole_coupling_size_MHz": 71.1, "highest_NQR_line_MHz": 15.2}, "La3": {"Vzz_1e21_V_per_m2": 14.4, "asymmetry": 0.84, "isotope": "139La", "quadrupole_coupling_size_MHz": 71.8, "highest_NQR_line_MHz": 14.2}, "Ge": {"Vzz_1e21_V_per_m2": -4.2, "asymmetry": 0.96, "isotope": "73Ge", "quadrupole_coupling_size_MHz": 19.9, "highest_NQR_line_MHz": 3.05}, "P": {"Vzz_1e21_V_per_m2": -0.94, "asymmetry": 0.42}, "N": {"Vzz_1e21_V_per_m2": 0.46, "asymmetry": 0.43, "Vzz_axis": "at 46° to its shortest bond (to La)", "isotope": "14N", "quadrupole_coupling_size_MHz": 0.226, "highest_NQR_line_MHz": 0.194}}}, "structure": {"cell": {"a": 6.788, "b": 7.912, "c": 12.511, "beta": 123.48}, "sites": [["La", "4e", 0.1225, 0.1682, 0.443], ["La", "4e", 0.285, 0.7024, 0.4395], ["La", "4e", 0.3938, 0.0341, 0.266], ["Ge", "4e", 0.1921, 0.1082, 0.7548], ["P", "2a", 0, 0, 0], ["N", "2d", 0.5, 0, 0.5]], "relaxed_in": "r²SCAN+rVV10", "starting_structure": "a calculated one from the Alexandria database"}, "ground_state": {"method": "r²SCAN+rVV10", "program": "dft", "energy_above_hull_meV_per_atom": 42, "magnetic_order": "ferromagnetic", "kind_of_order_is_decided_in_this_method": false}, "notes_on_the_results": {"notes": ["By Löwdin's projections, N's p orbital along the axis of Vzz holds 1.36 electrons, and the two across it 1.38 each on average. These counts move charge from anions to cations, so they compare only between sites with like neighbours, and to about 0.03 electron. In our tests an imbalance of under 0.2 electron followed the gradient poorly.", "At La1, La2, La3, Ge and P, a coarser mesh of k-points may change the gradient by up to a quarter, or by 0.04 × 10²¹ V/m² where it is small.", "Where the asymmetry is near 1, Vzz's sign and axis say little.", "The remaining notes are on the crystal's structure and ground state.", "The magnetic order is undecided, since the lowest states are too close to rank with confidence."]}, "run_times": {"this_property": ["r²SCAN+rVV10 single point with electric field gradients, 2 runs (20 atoms, spin-polarised): 3.5 min (180 k-points) and 4.8 min (336 k-points) on 16 vCPUs (Intel Xeon).", "r²SCAN+rVV10 single point (20 atoms, 180 k-points, spin-polarised): 4.3 min on 16 vCPUs (Intel Xeon).", "Together these used 3.4 vCPU-hours."]}}